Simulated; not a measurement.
{"formula": "Rb2BiMoO4(PO4)", "space_group": "Ibca", "property": "electric field gradients and quadrupole couplings", "method": {"name": "r²SCAN", "program": "dft", "known_error": "In our tests on 74 crystals, 83 quadrupole couplings of various elements lay typically 10% from the measured ones, and within 25% four times in five, though small ones can be far off."}, "notes": ["The gradients are for atoms at rest. Vzz is the tensor's principal value of largest size. A coupling is the size of eQVzz/h, for the isotope's tabulated quadrupole moment Q (Stone, IAEA, INDC(NDS)-0833, 2021, and for Bi arXiv:2503.19488). A site's number counts its element's sites in the structure's order. The gradients are calculated with harder PAW data than usual, which can change the gradients at elements other than Bi by about a tenth.", "Spin–orbit coupling is left out, which can move the gradients at and beside Bi. In our tests it moved some heavy elements' by next to nothing, and Bi's in Bi₂Se₃ by over half.", "The remaining notes are on the crystal's structure and ground state.", "With spin–orbit coupling a gap in r²SCAN is usually too narrow, so it needn't be nearer the real one than the gap without."], "caution": "The crystal's structure or ground state is in some doubt; see the notes after the results.", "values": {"sites": {"Rb": {"Vzz_1e21_V_per_m2": -5.32, "asymmetry": 0.53, "isotope": "87Rb", "quadrupole_coupling_size_MHz": 17.2, "highest_NQR_line_MHz": 8.98}, "Bi": {"Vzz_1e21_V_per_m2": 5.37, "asymmetry": 0.8, "Vzz_axis": "at 22° to its shortest bond (to O)", "isotope": "209Bi", "quadrupole_coupling_size_MHz": 54.8, "highest_NQR_line_MHz": 8.65}, "Mo": {"Vzz_1e21_V_per_m2": 2.46, "asymmetry": 0.65, "isotope": "95Mo", "quadrupole_coupling_size_MHz": 1.31, "highest_NQR_line_MHz": 0.367}, "P": {"Vzz_1e21_V_per_m2": 1.51, "asymmetry": 0.28}, "O1": {"Vzz_1e21_V_per_m2": 1.35, "asymmetry": 0.66, "isotope": "17O", "quadrupole_coupling_size_MHz": 0.838, "highest_NQR_line_MHz": 0.235}, "O2": {"Vzz_1e21_V_per_m2": 8.47, "asymmetry": 0.31, "isotope": "17O", "quadrupole_coupling_size_MHz": 5.25, "highest_NQR_line_MHz": 1.55}, "O3": {"Vzz_1e21_V_per_m2": 3.41, "asymmetry": 0.79, "isotope": "17O", "quadrupole_coupling_size_MHz": 2.11, "highest_NQR_line_MHz": 0.578}, "O4": {"Vzz_1e21_V_per_m2": 7.33, "asymmetry": 0.53, "isotope": "17O", "quadrupole_coupling_size_MHz": 4.54, "highest_NQR_line_MHz": 1.3}}}, "structure": {"cell": {"a": 7.096, "b": 12.512, "c": 20.505}, "sites": [["Rb", "16f", 0.0352, 0.0829, 0.1572], ["Bi", "8d", 0.25, 0.3313, 0], ["Mo", "8e", 0, 0.25, 0.3371], ["P", "8d", 0.25, 0.0728, 0], ["O", "16f", 0.0604, 0.1397, 0.7885], ["O", "16f", 0.0814, 0.15, 0.0101], ["O", "16f", 0.2012, 0.2175, 0.3859], ["O", "16f", 0.224, 0.0008, 0.5594]], "relaxed_in": "r²SCAN", "starting_structure": "a calculated one from the Materials Project"}, "ground_state": {"method": "r²SCAN", "program": "dft", "energy_above_hull_meV_per_atom": 0, "magnetic_order": "none"}, "notes_on_the_results": {"notes": ["By Löwdin's projections, Bi's p orbital along the axis of Vzz holds 0.47 electrons, and the two across it 0.47 each on average. These counts move charge from anions to cations, so they compare only between sites with like neighbours, and to about 0.03 electron. In our tests an imbalance of under 0.2 electron followed the gradient poorly.", "The remaining notes are on the crystal's structure and ground state.", "The ground state's band edges weren't searched for again with spin–orbit coupling, so its gap with that may be too wide.", "Without spin–orbit coupling, a wide gap in r²SCAN of an oxide of Bi is typically within about 10% of the measured edge of absorption."]}, "run_times": {"this_property": ["r²SCAN single point with electric field gradients (52 atoms, 48 k-points, 800 eV cutoff): 47 s on 16 vCPUs (AMD EPYC).", "r²SCAN single point (52 atoms, 48 k-points): 54 s on 16 vCPUs (Intel Xeon).", "Together these used 27 vCPU-minutes."]}}